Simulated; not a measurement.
{"formula": "K2AuPO4", "space_group": "P2_1/m", "property": "relaxed structure and formation energy", "method": {"name": "r²SCAN", "program": "dft", "known_error": "On oxides and halides in our tests, it missed measured formation enthalpies by 0.07 eV per atom and volumes by 1% on average. Its competing phases and elements may have used any of our builds. Put on one zero, their energies agreed within 0.13 meV per atom in nine of ten, but about one magnetic run in fifty ended in another state."}, "notes": ["A learned potential took the relaxation's first steps, and DFT finished it. No distortion of lower symmetry was looked for, except any that an order of spins or orbitals brings, so the crystal may be unstable against one.", "The values with spin–orbit coupling rest on a further run, with no atom moved. All the others leave it out.", "The hull is built from a list of measured and predicted phases of these elements, in the same method. Most of those were relaxed by a learned potential and then loosely by DFT, which in a few left the potential's cell as it was.", "In our tests the cohesive energies of 22 transition metals missed by 0.4 eV per atom on average, and a compound carries its elements' errors in proportion.", "A label such as K1 counts that element's sites, in the structure's order.", "The formation energy is relative to bcc K, fcc Au, black P (measured enthalpies usually start from red P or else from white P, which lies higher) and O₂ molecules.", "Our list of phases has no other structure of this formula, so none was compared.", "In our tests on compounds of Rh, Ir, Pd, Pt or Au with oxygen or a halogen, the gap in r²SCAN was typically 30 to 50% narrower than HSE06's, which may itself be too wide."], "values": {"formation_energy_eV_per_atom": -2.006, "energy_above_hull_meV_per_atom": 0, "cohesive_energy_eV_per_atom": 4.49, "band_gap_eV": 2.35, "gap_is_direct": false, "least_direct_gap_eV": 2.36, "density_g_per_cm3": 4.54, "volume_Å3_per_atom": 16.94, "magnetic_order": "none", "formation_energy_with_spin_orbit_eV_per_atom": -2.003, "band_gap_with_spin_orbit_eV": 2.28, "least_direct_gap_with_spin_orbit_eV": 2.29, "dimensions_of_bonding": 3, "is_polar": false, "nearest_neighbours_Å": {"P–O": 1.52, "Au–O": 2.03, "K–O": 2.62}, "neighbours": {"K1": "9 O at 2.69 to 3.27 Å", "K2": "6 O at 2.62 to 2.95 Å", "Au": "2 O at 2.03 Å (180° apart) and 2 Au at 2.93 Å", "P": "4 O (2 at 1.52 and 2 at 1.58 Å)", "O1": "1 P at 1.52 Å and 4 K (1 at 2.67, 1 at 2.69 and 2 at 2.94 Å)", "O2": "1 P at 1.52 Å and 5 K (1 at 2.62 and 4 at 2.94 to 3.27 Å)", "O3": "1 P at 1.58 Å, 1 Au at 2.03 Å (P–O–Au 118°) and 3 K (1 at 2.76, 1 at 2.94 and 1 at 2.95 Å)"}, "shortest_distances_of_other_pairs_Å": {"K–P": 3.27, "K–K": 3.59, "K–Au": 3.6}, "lowest_mixture_of_other_formulas": [{"formula": "K4P2O7", "space_group": "C2", "share_of_atoms": 0.812, "formation_energy_eV_per_atom": -2.448, "structure_is_by_analogy": true}, {"formula": "Au2O3", "space_group": "Fdd2", "share_of_atoms": 0.104, "formation_energy_eV_per_atom": -0.144, "structure_is_from": "the Materials Project"}, {"formula": "Au", "share_of_atoms": 0.083}], "energy_above_that_mixture_meV_per_atom": -2}, "structure": {"cell": {"a": 6.176, "b": 5.863, "c": 7.507, "beta": 94.5}, "sites": [["K", "2e", 0.1967, 0.25, 0.5473], ["K", "2e", 0.5102, 0.25, 0.1647], ["Au", "2a", 0, 0, 0], ["P", "2e", 0.7159, 0.25, 0.7006], ["O", "2e", 0.519, 0.25, 0.8101], ["O", "2e", 0.6652, 0.25, 0.4998], ["O", "4f", 0.139, 0.532, 0.2535]], "relaxed_in": "r²SCAN", "before_relaxation": {"source": "a guess, made by putting other elements into another crystal's structure, and relaxing or resizing it with learned potentials", "space_group": "P2_1/m", "cell": {"a": 6.215, "b": 5.895, "c": 7.52, "beta": 95.22}, "sites": [["K", "2e", 0.1995, 0.25, 0.5494], ["K", "2e", 0.5049, 0.25, 0.1655], ["Au", "2a", 0, 0, 0], ["P", "2e", 0.7191, 0.25, 0.6996], ["O", "2e", 0.5272, 0.25, 0.8117], ["O", "2e", 0.6628, 0.25, 0.4993], ["O", "4f", 0.1365, 0.5326, 0.2558]]}}, "notes_on_the_results": {"notes": ["The relaxed crystal is itself among the listed phases, one built by analogy with a form of K₂AuPS₄.", "No moments survive from a start with parallel spins.", "The band gap is indirect, from the zone-boundary point k = (0, 0, 0.5) to Γ. The least direct gap lies at Γ. Here k is in the reciprocal axes of the conventional cell."]}, "run_times": {"relaxation_and_ground_state": ["The learned potential PET-MAD, first guess at the structure, which DFT may not use (16 atoms): 14 s on 4 vCPUs (AMD EPYC).", "r²SCAN single point, 2 runs (16 atoms): 7 s (24 k-points) and 19 s (36 k-points, spin-polarised) on 4 vCPUs (Intel Xeon).", "r²SCAN single point (16 atoms, 150 k-points): 5 s on 16 vCPUs (AMD EPYC).", "r²SCAN relaxation (16 atoms, 36 k-points, 7 steps): 24 s on 16 vCPUs (Intel Xeon).", "r²SCAN single point with band energies (16 atoms, 36 k-points, bands at 97 k-points): 9 s on 16 vCPUs (Intel Xeon).", "r²SCAN single point with band energies (16 atoms, 36 k-points, bands at 10 k-points): 9 s on 4 vCPUs (Intel Xeon).", "r²SCAN+SOC single point with band energies (16 atoms, 24 k-points, bands at 14 k-points): 11 s on 16 vCPUs (Intel Xeon).", "Together these used 16 vCPU-minutes."]}}